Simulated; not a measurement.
{"material": "amorphous SiO₂/largely crystalline HfO₂ with an oxide layer of 50% Ga and 50% Li", "family": "dipole layers between amorphous silica and largely crystalline hafnia", "design": {"dopant": "Li", "codopant": "Ga", "share": 50}, "added_cations_1e14_per_cm2": {"Ga": 3.63, "Li": 3.63}, "method": "Learned potentials made this structure. NEP89 quenched the two films, and PET-MAD relaxed them, and then, with every mass set to 25 u, melted the middle of the stack at 5000 K, held it at 3200 K for 4.5 ps, cooled it to 1400 K in 9 ps and then to 100 K, and relaxed it. r²SCAN at 500 eV (PAW, Γ point, dipole correction) then relaxed it for up to 12 steps, towards 0.12 eV/Å. Atoms tagged 0 stayed where the potentials put them, and those tagged 2 moved as one body. The undoped stacks' and crystalline oxides' values were calculated beforehand in the DFT code, with the same PAW files. A threshold shift is the vacuum step of a blank, which is the same stack with a layer of HfO₂, less this stack's.", "check_against_measurements": "This method missed its check: for six elements, differences between mean shifts were 0.32 V off, where 0.25 was allowed and predicting no change gives 0.44. That supports a large change's direction, and not its size. The other quantities are unchecked. No measured shift was compared for Ga. No measured shift was compared for Li.", "limits": "There is no silicon channel, gate metal or fixed charge, and the layer was put at the interface by hand. The potentials have no explicit long-range electrostatics. PET-MAD's energies favour large dipoles more than r²SCAN's do, so it probably exaggerates differences between layers. The slab's free faces can set its gap. The melt's height is fixed by an assumed volume for each oxide, which the added thickness mostly repeats.", "note": "This is one small glass. Its step scatters from glass to glass by 0.6 to 1.2 V, depending on the layer, so only the mean of many is a prediction. A state's shares are as the DFT code divides it among the atoms, and another division would give other shares.", "zero_of_the_shifts": "The blank only adds HfO₂ to HfO₂, which should shift nothing, yet its vacuum step lies 0.26 ± 0.05 V from that of the stack with no layer, for an unknown cause. So the zero of these shifts is unsure by about that much, and those from the blank were mostly more negative than the measured ones.", "threshold_shift_of_all_cells_V": {"mean": -0.603, "standard_error": 0.082, "cells": 127, "mean_from_the_stack_with_no_layer": -0.336}, "r2SCAN": {"vacuum_step_hafnia_less_silica_eV": -1.089, "slab_gap_eV": 4.078, "highest_filled_state_shares": {"O": 0.96, "Si": 0.0, "Hf": 0.04, "Ga": 0.0, "Li": 0.0}, "lowest_empty_state_shares": {"O": 0.48, "Si": 0.02, "Hf": 0.39, "Ga": 0.07, "Li": 0.04}, "threshold_shift_V": -0.772, "largest_force_left_eV_per_angstrom": 0.058, "dopants": {"Ga": {"effective_coordination_number": 3.95, "oxygen_bond_angstrom": 1.866, "share_of_its_oxygens_on_Si": 0.57, "share_of_its_oxygens_on_Hf": 0.36}, "Li": {"effective_coordination_number": 2.98, "oxygen_bond_angstrom": 2.014, "share_of_its_oxygens_on_Si": 0.5, "share_of_its_oxygens_on_Hf": 0.5}}, "Si_O_Si_bridges": 41, "oxygens_on_one_Si": 14, "O_O_bonds": 0}, "structure_from_the_learned_potentials": {"cell_angstrom": [10.5, 10.5, 28.0], "elements": "O O O O Si O Si O O O O O Si O O Si Si Si O Si Si O O O Si O Si O O Si O O O Si O O O O O Si Si O O Si O O O O O Si Si O O O O O O Si Si O Si O O O Si Si O O Si O O Si O Hf Hf O O O O O O O O O O O O Hf O O Hf Hf O O O Hf Hf O O Hf O Hf Hf O Hf Hf Hf Hf O O Hf O Hf O O O O O O O O O O Hf O O O O Hf Hf Hf Hf O O O O Hf O Hf O O Hf O O Ga Li Li Ga O O O O Li O O O Ga Li O Ga", "tags": "0100111100100001010001101111000100100000111011001000101111110001101011012121122222111221122212221112111211211122221211112111212221121222222121111111111111111111", "positions_angstrom": [[7.958, 3.794, 7.676], [6.189, 8.522, 10.01], [5.118, 6.359, 5.376], [9.864, 5.05, 6.125], [2.912, 9.708, 9.559], [0.808, 2.824, 9.825], [6.078, 4.058, 11.258], [8.58, 6.814, 10.479], [9.252, 0.925, 7.827], [0.346, 1.408, 5.694], [7.199, 8.0, 12.427], [6.62, 9.999, 7.69], [1.799, 3.466, 8.638], [5.679, 4.941, 7.465], [5.818, 0.955, 5.517], [1.875, 7.466, 11.082], [1.825, 1.175, 6.372], [7.771, 6.591, 11.84], [1.164, 7.209, 6.583], [4.845, 2.131, 6.068], [5.746, 4.946, 5.832], [6.428, 3.618, 9.754], [8.964, 3.564, 14.534], [1.703, 10.051, 6.378], [0.992, 1.349, 10.49], [6.851, 1.722, 15.234], [2.007, 8.649, 13.788], [3.783, 5.569, 13.847], [5.318, 7.782, 7.706], [0.31, 5.913, 7.157], [3.46, 8.271, 6.031], [6.657, 2.959, 12.309], [8.858, 8.914, 8.856], [5.643, 9.071, 8.639], [2.888, 8.721, 10.833], [2.117, 8.838, 8.456], [7.311, 4.863, 5.367], [4.976, 3.59, 5.316], [1.847, 2.175, 7.66], [2.095, 8.552, 6.858], [9.579, 7.544, 9.448], [1.687, 7.499, 12.676], [7.854, 0.322, 10.377], [9.296, 1.217, 6.198], [4.816, 7.573, 15.254], [3.102, 3.857, 9.483], [4.357, 10.012, 8.957], [9.771, 6.56, 8.182], [6.492, 5.61, 11.566], [6.4, 3.652, 8.149], [5.002, 7.804, 6.106], [8.697, 2.614, 5.622], [0.476, 7.695, 10.28], [8.28, 0.032, 5.648], [10.35, 0.31, 10.043], [6.599, 4.713, 14.453], [4.5, 4.21, 11.518], [8.989, 0.022, 9.201], [8.232, 4.964, 14.333], [2.615, 6.094, 10.66], [6.719, 10.214, 6.053], [3.318, 1.574, 5.794], [5.481, 2.404, 7.578], [1.064, 1.356, 12.112], [0.408, 0.776, 13.481], [8.514, 4.124, 6.18], [2.392, 0.668, 10.012], [6.064, 8.851, 5.428], [8.132, 7.542, 15.96], [5.257, 7.364, 19.042], [1.253, 4.799, 7.889], [3.016, 4.551, 10.969], [6.33, 2.569, 20.861], [8.858, 9.852, 18.313], [7.795, 2.567, 22.253], [6.867, 9.487, 17.841], [10.446, 4.218, 19.027], [1.077, 6.07, 20.864], [1.078, 9.574, 20.86], [1.08, 2.573, 20.87], [9.053, 9.583, 20.663], [3.841, 7.823, 22.619], [4.87, 2.528, 16.874], [7.701, 4.211, 18.137], [3.465, 9.384, 13.677], [6.647, 4.315, 22.683], [3.804, 9.584, 20.664], [0.629, 1.058, 16.727], [5.865, 10.381, 12.639], [3.84, 4.321, 22.63], [5.217, 7.818, 21.154], [7.8, 6.066, 22.252], [9.371, 8.316, 16.684], [1.402, 7.822, 22.672], [9.056, 2.57, 20.671], [5.211, 0.82, 21.153], [6.118, 0.966, 17.217], [4.619, 5.79, 17.12], [8.709, 6.139, 15.387], [10.461, 0.823, 21.155], [4.965, 0.982, 18.931], [5.264, 8.293, 17.18], [3.233, 6.257, 15.57], [6.653, 7.818, 22.679], [3.39, 6.186, 18.677], [5.513, 9.222, 14.253], [7.8, 9.571, 22.249], [3.853, 2.659, 18.557], [10.23, 0.866, 18.821], [1.531, 9.884, 16.913], [2.55, 6.07, 22.249], [6.327, 9.569, 20.864], [2.548, 2.571, 22.258], [9.087, 4.322, 22.626], [5.078, 4.34, 19.102], [1.396, 0.82, 22.682], [0.785, 9.704, 13.652], [3.202, 7.967, 17.637], [1.639, 6.128, 17.308], [9.224, 0.468, 16.322], [9.087, 0.819, 22.628], [10.421, 8.305, 18.912], [7.73, 1.252, 18.368], [6.457, 5.62, 18.431], [6.644, 0.82, 22.678], [7.022, 7.011, 17.085], [3.838, 0.823, 22.626], [1.399, 4.324, 22.684], [10.465, 7.822, 21.151], [9.009, 2.812, 18.594], [0.952, 8.094, 17.227], [10.464, 4.319, 21.158], [2.177, 2.25, 17.42], [9.054, 6.072, 20.667], [9.092, 7.824, 22.62], [3.807, 6.067, 20.667], [2.548, 9.574, 22.248], [3.804, 2.575, 20.672], [5.212, 4.316, 21.158], [1.849, 7.742, 15.165], [6.328, 6.066, 20.867], [1.169, 4.123, 17.375], [5.084, 10.078, 16.04], [9.293, 1.01, 13.431], [5.981, 2.962, 14.119], [4.016, 0.757, 12.768], [8.002, 1.575, 11.949], [6.843, 9.525, 11.335], [7.265, 8.557, 15.062], [1.058, 1.513, 14.784], [2.082, 3.949, 12.14], [10.099, 2.924, 16.872], [5.495, 5.881, 13.393], [2.6, 4.324, 18.777], [2.264, 4.316, 15.506], [8.61, 5.71, 12.915], [8.69, 1.793, 15.018], [3.379, 2.208, 15.714], [4.174, 2.525, 13.978], [2.939, 3.922, 13.741]]}, "structure_after_r2SCAN": {"cell_angstrom": [10.5, 10.5, 28.0], "elements": "O O O O Si O Si O O O O O Si O O Si Si Si O Si Si O O O Si O Si O O Si O O O Si O O O O O Si Si O O Si O O O O O Si Si O O O O O O Si Si O Si O O O Si Si O O Si O O Si O Hf Hf O O O O O O O O O O O O Hf O O Hf Hf O O O Hf Hf O O Hf O Hf Hf O Hf Hf Hf Hf O O Hf O Hf O O O O O O O O O O Hf O O O O Hf Hf Hf Hf O O O O Hf O Hf O O Hf O O Ga Li Li Ga O O O O Li O O O Ga Li O Ga", "tags": "0100111100100001010001101111000100100000111011001000101111110001101011012121122222111221122212221112111211211122221211112111212221121222222121111111111111111111", "positions_angstrom": [[7.958, 3.794, 7.676], [6.188, 8.55, 10.019], [5.118, 6.359, 5.376], [9.864, 5.05, 6.125], [2.905, 9.74, 9.541], [0.779, 2.845, 9.795], [6.083, 4.169, 11.249], [8.579, 6.82, 10.43], [9.252, 0.925, 7.827], [0.346, 1.408, 5.694], [7.255, 8.088, 12.404], [6.62, 9.999, 7.69], [1.799, 3.466, 8.638], [5.679, 4.941, 7.465], [5.818, 0.955, 5.517], [1.866, 7.549, 11.101], [1.825, 1.175, 6.372], [7.796, 6.678, 11.806], [1.164, 7.209, 6.583], [4.845, 2.131, 6.068], [5.746, 4.946, 5.832], [6.42, 3.661, 9.757], [9.014, 3.833, 14.618], [1.703, 10.051, 6.378], [0.983, 1.375, 10.46], [6.906, 1.959, 15.207], [2.035, 8.892, 13.749], [3.858, 5.842, 13.82], [5.318, 7.782, 7.706], [0.31, 5.913, 7.157], [3.46, 8.271, 6.031], [6.666, 3.108, 12.332], [8.858, 8.914, 8.856], [5.643, 9.071, 8.639], [2.885, 8.789, 10.829], [2.117, 8.838, 8.456], [7.311, 4.863, 5.367], [4.976, 3.59, 5.316], [1.847, 2.175, 7.66], [2.095, 8.552, 6.858], [9.59, 7.557, 9.437], [1.688, 7.685, 12.695], [7.853, 0.362, 10.343], [9.296, 1.217, 6.198], [4.882, 7.906, 15.22], [3.076, 3.892, 9.505], [4.357, 10.012, 8.957], [9.771, 6.56, 8.182], [6.505, 5.714, 11.545], [6.4, 3.652, 8.149], [5.002, 7.804, 6.106], [8.697, 2.614, 5.622], [0.466, 7.741, 10.295], [8.28, 0.032, 5.648], [10.356, 0.308, 10.044], [6.646, 4.975, 14.443], [4.504, 4.322, 11.49], [8.992, 0.026, 9.199], [8.28, 5.217, 14.336], [2.604, 6.181, 10.663], [6.719, 10.214, 6.053], [3.318, 1.574, 5.794], [5.481, 2.404, 7.578], [1.104, 1.462, 12.068], [0.43, 0.99, 13.467], [8.514, 4.124, 6.18], [2.378, 0.707, 9.952], [6.064, 8.851, 5.428], [8.198, 7.895, 15.897], [5.366, 7.768, 19.035], [1.253, 4.799, 7.889], [3.011, 4.64, 10.967], [6.432, 2.994, 20.85], [8.965, 10.24, 18.258], [7.897, 2.992, 22.242], [6.966, 9.857, 17.818], [10.546, 4.618, 19.025], [1.179, 6.495, 20.853], [1.18, 9.999, 20.85], [1.182, 2.998, 20.859], [9.155, 10.008, 20.652], [3.944, 8.248, 22.609], [5.016, 2.943, 16.87], [7.814, 4.615, 18.156], [3.478, 9.657, 13.615], [6.75, 4.74, 22.672], [3.907, 10.009, 20.653], [0.758, 1.435, 16.717], [5.941, 10.578, 12.579], [3.942, 4.746, 22.619], [5.32, 8.243, 21.143], [7.902, 6.491, 22.241], [9.46, 8.639, 16.618], [1.505, 8.247, 22.662], [9.158, 2.995, 20.66], [5.314, 1.245, 21.142], [6.198, 1.316, 17.215], [4.724, 6.204, 17.111], [8.722, 6.479, 15.301], [10.564, 1.248, 21.144], [5.065, 1.382, 18.925], [5.34, 8.643, 17.167], [3.332, 6.564, 15.545], [6.755, 8.242, 22.668], [3.494, 6.572, 18.674], [5.524, 9.574, 14.273], [7.902, 9.996, 22.238], [3.986, 3.071, 18.548], [10.331, 1.26, 18.804], [1.591, 10.23, 16.901], [2.652, 6.495, 22.238], [6.429, 9.994, 20.853], [2.65, 2.996, 22.247], [9.189, 4.746, 22.616], [5.182, 4.771, 19.089], [1.498, 1.245, 22.671], [0.787, 9.916, 13.662], [3.285, 8.354, 17.654], [1.764, 6.482, 17.28], [9.343, 0.806, 16.33], [9.189, 1.244, 22.617], [10.493, 8.698, 18.879], [7.828, 1.648, 18.314], [6.586, 6.032, 18.447], [6.746, 1.245, 22.668], [7.113, 7.381, 17.054], [3.94, 1.248, 22.615], [1.501, 4.749, 22.674], [10.567, 8.248, 21.14], [9.116, 3.197, 18.584], [1.035, 8.438, 17.201], [10.566, 4.744, 21.148], [2.315, 2.61, 17.416], [9.156, 6.497, 20.656], [9.194, 8.249, 22.609], [3.909, 6.492, 20.656], [2.651, 9.999, 22.237], [3.907, 3.0, 20.661], [5.314, 4.741, 21.147], [1.938, 8.035, 15.159], [6.431, 6.49, 20.857], [1.281, 4.492, 17.396], [5.113, 10.429, 16.058], [9.322, 1.25, 13.413], [6.029, 3.231, 14.137], [4.031, 1.064, 12.722], [7.893, 1.611, 11.985], [6.848, 9.583, 11.32], [7.31, 8.924, 15.026], [1.078, 1.78, 14.737], [2.1, 4.088, 12.176], [10.231, 3.282, 16.89], [5.578, 6.204, 13.383], [2.713, 4.708, 18.784], [2.363, 4.624, 15.517], [8.671, 5.83, 12.869], [8.751, 2.049, 14.997], [3.513, 2.618, 15.765], [4.226, 2.793, 14.008], [2.995, 4.198, 13.75]]}, "run_times": ["melt and quench of 2 cells with the learned potential PET-MAD, 64 runs (160 atoms): 3,092 to 6,317 s each on 4 vCPUs (AMD EPYC, Intel Xeon).", "r²SCAN relaxation, 128 runs (160 atoms): 94 to 675 s each on 16 vCPUs (AMD EPYC, Intel Xeon).", "HSE06 single point, 4 runs (160 atoms): 408 to 799 s each on 16 vCPUs (AMD EPYC, Intel Xeon)."]}